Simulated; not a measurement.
{"formula": "K2PrSmS4", "space_group": "P2/m", "property": "relaxed structure and formation energy", "method": {"name": "r²SCAN+rVV10", "program": "our DFT code"}, "notes": ["A learned potential took the relaxation's first steps, and DFT finished it. No distortion of lower symmetry was looked for, except any that an order of spins or orbitals brings, so the crystal may be unstable against one.", "The hull is built from a list of measured and predicted phases of these elements, in the same method. Most of those were relaxed by a learned potential and then loosely by DFT, which in a few left the potential's cell as it was.", "A label such as K1 counts that element's sites, in the structure's order.", "The formation energy is relative to bcc K, double hcp Pr, rhombohedral Sm and orthorhombic S₈.", "Our list of phases has no other structure of this formula, so none was compared.", "Pr and Sm are calculated as trivalent, with their 4f electrons held in the core, so those moments and levels are left out. Their PAW files are pslibrary's, regenerated with an added f projector that was set by agreement with VASP.", "Holding 4f in the core leaves false steps in formation energy from one lanthanide to the next. The energy above the hull mostly cancels these steps. A frozen 4f shell overstates the lanthanides' contraction. In our r²SCAN tests against measured cells, insulators' volumes were typically 2% too large with Pr or Nd and 1 to 2% too small with Dy to Tm, against 0.5% too large with Y, La or Lu. Sm's empty 4f level may really lie below the conduction band, and narrow the gap.", "The gap in r²SCAN+rVV10 is usually too narrow, unless a real 4f level lies inside it."], "structure": {"cell": {"a": 7.204, "b": 4.158, "c": 7.672, "beta": 108.24}, "sites": [["K", "1a", 0, 0, 0], ["K", "1e", 0.5, 0.5, 0], ["Pr", "1f", 0, 0.5, 0.5], ["Sm", "1g", 0.5, 0, 0.5], ["S", "2m", 0.2422, 0, 0.7116], ["S", "2n", 0.2683, 0.5, 0.2907]], "relaxed_in": "r²SCAN+rVV10", "before_relaxation": {"source": "a calculated one from the Alexandria database", "space_group": "P2/m", "cell": {"a": 7.253, "b": 4.186, "c": 7.784, "beta": 108.08}, "sites": [["K", "1a", 0, 0, 0], ["K", "1e", 0.5, 0.5, 0], ["Pr", "1f", 0, 0.5, 0.5], ["Sm", "1g", 0.5, 0, 0.5], ["S", "2m", 0.2403, 0, 0.708], ["S", "2n", 0.2689, 0.5, 0.2939]]}}, "values": {"formation_energy_eV_per_atom": -2.153, "energy_above_hull_meV_per_atom": 2, "band_gap_eV": 2.52, "gap_is_direct": false, "least_direct_gap_eV": 2.53, "density_g_per_cm3": 3.79, "volume_Å3_per_atom": 27.28, "magnetic_order_without_4f_moments": "none", "dimensions_of_bonding": 3, "is_polar": false, "nearest_neighbours_Å": {"Sm–S": 2.82, "Pr–S": 2.87, "K–S": 3.18}, "neighbours": {"K1": "6 S (4 at 3.21 and 2 at 3.22 Å) [KS₆ octahedron, angles 81 to 99°]", "K2": "6 S at 3.18 Å [KS₆ octahedron, angles 80 to 100°]", "Pr": "6 S at 2.87 Å [PrS₆ octahedron, angles 85 to 95°]", "Sm": "6 S (2 at 2.82 and 4 at 2.83 Å) [SmS₆ octahedron, angles 85 to 95°]", "S1": "1 Sm at 2.82 Å, 2 Pr at 2.87 Å and 3 K (2 at 3.18 and 1 at 3.22 Å)", "S2": "2 Sm at 2.83 Å, 1 Pr at 2.87 Å and 3 K (1 at 3.18 and 2 at 3.21 Å)"}, "lowest_mixture_of_other_formulas": [{"formula": "KPrS2", "space_group": "R-3m", "share_of_atoms": 0.5, "formation_energy_eV_per_atom": -2.134, "structure_is_from": "the Materials Project"}, {"formula": "KSmS2", "space_group": "R-3m", "share_of_atoms": 0.5, "formation_energy_eV_per_atom": -2.176, "structure_is_from": "the Materials Project"}], "energy_above_that_mixture_meV_per_atom": 2}, "notes_on_the_results": {"notes": ["Through its 6 S, Pr shares edges with 2 Pr and 4 Sm. Through its 6 S, Sm shares edges with 4 Pr and 2 Sm. That count leaves out K.", "No moments survive from a start with parallel spins.", "The band gap is indirect, from Γ to the zone-boundary point k = (0.5, 0.5, −0.5). The least direct gap lies at Γ. Here k is in the reciprocal axes of the conventional cell."], "on_the_method": {"known_error": "On compounds with a large volume per atom in our tests, it missed measured formation enthalpies by 0.06 eV per atom and volumes by 1.7% on average. Its competing phases and elements may have used any of our builds. Put on one zero, their energies agreed within 0.13 meV per atom in nine of ten, but about one magnetic run in fifty ended in another state."}}, "run_times": {"relaxation_and_ground_state": ["The learned potential PET-OMat, first guess at the structure, which DFT may not use (8 atoms): 6 s on 4 vCPUs (AMD EPYC).", "Our DFT code, r²SCAN+rVV10 single point, 2 runs (8 atoms): 7 s (48 k-points, spin-polarised) and 15 s (168 k-points) on 4 vCPUs.", "Our DFT code, r²SCAN+rVV10 relaxation (8 atoms, 48 k-points, 5 steps): 16 s on 4 vCPUs (Intel Xeon).", "Our DFT code, r²SCAN+rVV10 single point with band energies (8 atoms, 48 k-points, bands at 111 k-points): 10 s on 16 vCPUs (Intel Xeon).", "Our DFT code, r²SCAN+rVV10 single point with band energies (8 atoms, 48 k-points, bands at 21 k-points): 10 s on 4 vCPUs (AMD EPYC).", "Together these used 6.3 vCPU-minutes."]}}